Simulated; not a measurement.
{"formula": "C8H8BiCl3N4", "space_group": "P-1", "property": "effective masses", "method": {"name": "r²SCAN+rVV10 without spin–orbit coupling or phonons, as the bare bands' conductivity masses, averaged over each edge's carriers at 300 K", "program": "The DFT code and BoltzTraP2 26.3.1"}, "notes": ["A carrier's mass is the harmonic mean over directions.", "The distance to the next band is the least at one k-point, among the states within 0.1 eV of the edge.", "Spin–orbit coupling on its heavy atoms can change the masses markedly.", "Values are capped at 50 mₑ. A heavier mass is only rough, and the interpolation's noise can make it far too light.", "Coordinates of k are in the reciprocal axes of the conventional cell."], "caution": "Some of these results are doubtful; see the notes after them.", "values": {"electron_mass_mₑ": 6.7, "electron_masses_by_direction_mₑ": {"along [101]": 2.4, "at 2° from the normal to the ac plane": 47, "at 14° from [10−1]": "over 50"}, "electron_mass_within_layers_mₑ": 4.7, "electron_density_of_states_mass_mₑ": 8.6, "effective_density_of_conduction_states_at_300_K_per_cm3": 6.3e+20, "conduction_bottom_at": "Γ", "distance_to_the_next_conduction_band_eV": 0.11, "hole_mass_mₑ": 2.2, "hole_masses_by_direction_mₑ": {"at 13° from [10−1]": 1.1, "at 24° from [1−11]": 3.2, "at 10° from [111]": 7.9}, "hole_mass_within_layers_mₑ": 1.7, "hole_density_of_states_mass_mₑ": 2.9, "effective_density_of_valence_states_at_300_K_per_cm3": 1.2e+20, "valence_top_at": "zone-boundary point k = (0.5, 0, −0.5)", "distance_to_the_next_valence_band_eV": 0.18}, "structure": {"cell": {"a": 7.705, "b": 9.667, "c": 9.765, "alpha": 107.05, "beta": 111.55, "gamma": 98.9}, "sites": [["Bi", "2i", 0.1938, 0.1811, 0.2328], ["C", "2i", 0.0732, 0.894, 0.541], ["C", "2i", 0.1375, 0.9649, 0.4563], ["C", "2i", 0.2895, 0.4898, 0.1456], ["C", "2i", 0.3234, 0.4332, 0.747], ["C", "2i", 0.3906, 0.6109, 0.1293], ["C", "2i", 0.4018, 0.093, 0.9529], ["C", "2i", 0.4223, 0.5558, 0.7305], ["C", "2i", 0.4955, 0.0202, 0.8695], ["N", "2i", 0.0641, 0.0706, 0.4152], ["N", "2i", 0.3839, 0.4058, 0.2143], ["N", "2i", 0.4073, 0.0728, 0.0836], ["N", "2i", 0.416, 0.3503, 0.8178], ["H", "2i", 0.1315, 0.8069, 0.5727], ["H", "2i", 0.1327, 0.4595, 0.1044], ["H", "2i", 0.166, 0.4039, 0.7024], ["H", "2i", 0.2498, 0.9359, 0.4221], ["H", "2i", 0.3116, 0.6776, 0.0721], ["H", "2i", 0.3236, 0.1685, 0.9136], ["H", "2i", 0.3454, 0.622, 0.6718], ["H", "2i", 0.4922, 0.0371, 0.7637], ["Cl", "2i", 0.0413, 0.8444, 0.0797], ["Cl", "2i", 0.0352, 0.3824, 0.3334], ["Cl", "2i", 0.4833, 0.767, 0.5205]], "relaxed_in": "r²SCAN+rVV10", "starting_structure": "a measured one from the Crystallography Open Database"}, "ground_state": {"method": "r²SCAN+rVV10", "program": "dft", "energy_above_hull_meV_per_atom": 244, "magnetic_order": "none"}, "notes_on_the_results": {"notes": ["Electrons, whose edge lies at Γ: 2.42 mₑ along [101], 47.0 at 2° from the normal to the ac plane and 95 at 14° from [10−1], with a harmonic mean of 6.74. Within the layers the mass runs from 2.42 mₑ along [101] to 95 at 14° from [10−1], with a harmonic mean of 4.72, or 4.62 with the heavier counted as 50. Their density-of-states mass, with all bands and valleys, is 8.58 mₑ. At the edge's own wavevector, the next band lies 0.23 eV higher. Among the states within 0.1 eV of the edge, that vertical distance falls to about 0.11 eV.", "The remaining notes are on the crystal's structure and ground state.", "Spin–orbit coupling narrows the gap in r²SCAN+rVV10 little, if at all. In our tests on such compounds of Pb, Bi or Po, that gap was typically 20 to 30% narrower than HSE06's, which may itself be too wide."], "on_the_method": {"known_error": "We have no test on bands as narrow as its electrons', whose masses depend strongly on the functional, and whose real carriers often hop as small polarons, while in our tests the holes' masses of nine semiconductors were 13% off HSE06's."}}, "run_times": {"this_property": ["r²SCAN+rVV10 single point with band energies, 5 runs (48 atoms, 18 k-points): from 20 s (bands at 50 k-points) to 73 s (bands at 320 k-points) on 16 vCPUs (AMD EPYC), summing to 4.5 min.", "BoltzTraP2, band interpolation and Boltzmann transport (48 atoms, 6 bands, 572 irreducible k-points): 4 s on 4 vCPUs (Intel Xeon).", "Together these used 72 vCPU-minutes."]}}